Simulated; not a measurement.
{"formula": "Ba2ZnPN", "space_group": "P2_1/m", "property": "spin–orbit splittings at the band edges", "method": {"name": "r²SCAN with spin–orbit coupling", "program": "dft", "known_error": "In our tests on 11 semiconductors with no atom heavier than tellurium, r²SCAN's split-off energies were typically 5% under the measured ones (in Carrier and Wei, arXiv:cond-mat/0403409), while its gaps are usually too narrow, and its spin splittings have had only one test against measurement (Sakano et al., arXiv:1205.3005)."}, "notes": ["The bands, and so the gap, were made self-consistent with spin–orbit coupling, with no atom moved.", "The crystal has an inversion, which with time reversal keeps every level twofold, so no band's spins are split.", "Coordinates of k are in the reciprocal axes of the conventional cell."], "caution": "The crystal's structure or ground state is in some doubt; see the notes after the results.", "structure": {"cell": {"a": 7.034, "b": 4.08, "c": 9.05, "beta": 108.22}, "sites": [["Ba", "2e", 0.1811, 0.25, 0.3814], ["Ba", "2e", 0.2114, 0.25, 0.9633], ["Zn", "2e", 0.5343, 0.25, 0.7462], ["P", "2e", 0.655, 0.25, 0.3018], ["N", "2e", 0.822, 0.25, 0.827]], "relaxed_in": "r²SCAN+rVV10", "starting_structure": "a calculated one from the Alexandria database"}, "values": {"r²SCAN_gap_without_the_coupling_eV": 0.96, "r²SCAN_gap_with_the_coupling_eV": 0.95, "valence_top_at": "zone-boundary point k = (0.5, 0, 0)", "conduction_bottom_at": "near k = (0.36, 0.47, −0.32)", "valence_spin_splitting_meV": 0, "valence_spin_splitting_coefficient_α_eV_Å": 0, "conduction_spin_splitting_meV": 0, "conduction_spin_splitting_coefficient_α_eV_Å": 0}, "ground_state": {"method": "r²SCAN+rVV10", "program": "dft", "energy_above_hull_meV_per_atom": 30, "magnetic_order": "none"}, "notes_on_the_results": {"notes": ["Without the coupling, neither edge is a threefold level that lies clear of the other bands, so no split-off energy is given.", "The remaining notes are on the crystal's structure and ground state.", "At its size, the gap in r²SCAN+rVV10 is typically 20 to 40% too narrow, by our tests, and can be under half the real one."]}, "run_times": {"this_property": ["r²SCAN single point, 2 runs (10 atoms): 8 s (36 k-points) and 15 s (144 k-points) on 4 vCPUs (AMD EPYC).", "r²SCAN single point with band energies (10 atoms, 96 k-points, bands at 155 k-points): 11 s on 16 vCPUs (AMD EPYC).", "r²SCAN single point with band energies, 3 runs (10 atoms, 96 k-points): from 12 s to 15 s (both of those: bands at 15 k-points) on 4 vCPUs (AMD EPYC), summing to 41 s.", "r²SCAN+SOC single point with band energies (10 atoms, 60 k-points, with a search for the band edges over many further k-points): 16 s on 16 vCPUs (AMD EPYC).", "Together these used 11 vCPU-minutes."]}}